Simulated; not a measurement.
{"formula": "TiMn4Al3", "space_group": "P4/mmm", "property": "relaxed structure and formation energy", "method": {"name": "r²SCAN", "program": "dft", "known_error": "On magnetic metals in our tests, it missed measured formation enthalpies by 0.08 eV per atom and volumes by 2% on average. Its competing phases and elements may have used any of our builds. Put on one zero, their energies agreed within 0.13 meV per atom in nine of ten, but about one magnetic run in fifty ended in another state."}, "notes": ["A learned potential took the relaxation's first steps, and DFT finished it. No distortion of lower symmetry was looked for, except any that an order of spins or orbitals brings, so the crystal may be unstable against one.", "The hull is built from a list of measured and predicted phases of these elements, in the same method. Most of those were relaxed by a learned potential and then loosely by DFT, which in a few left the potential's cell as it was.", "In our tests the cohesive energies of 22 transition metals missed by 0.4 eV per atom on average, and a compound carries its elements' errors in proportion.", "The states at the Fermi level are averaged over about 0.1 eV.", "A label such as Mn1 counts that element's sites, in the structure's order.", "The formation energy is relative to ω-Ti (lower in r²SCAN than its usual form), antiferromagnetic δ-Mn (lower in r²SCAN than its usual form) and fcc Al.", "Our list of phases has no other structure of this formula, so none was compared.", "r²SCAN can give a metal moments that are too large, or that the real one lacks, and can choose the wrong order.", "r²SCAN's large moments on Mn made several metals' volumes over 5% too large in our tests."], "values": {"formation_energy_eV_per_atom": -0.271, "energy_above_hull_meV_per_atom": 52, "cohesive_energy_eV_per_atom": 3.82, "band_gap_eV": 0.0, "states_at_fermi_level_per_eV_per_atom": 0.52, "unenhanced_sommerfeld_coefficient_mJ_per_K2_per_mol_of_atoms": 1.22, "density_g_per_cm3": 5.1, "volume_Å3_per_atom": 14.19, "magnetic_order": "ferrimagnetic", "kind_of_order_is_decided_in_this_method": true, "net_moment_μB_per_formula_unit": 11.13, "dimensions_of_bonding": 3, "is_polar": false, "nearest_neighbours_Å": {"Mn–Al": 2.63, "Ti–Mn": 2.65}, "neighbours": {"Ti": "8 Mn at 2.65 Å, 2 Al at 2.95 Å and 4 Ti at 3.09 Å", "Mn1": "4 Al at 2.63 Å, 4 Ti at 2.65 Å and 6 Mn (1 at 2.97, 1 at 2.98 and 4 at 3.09 Å)", "Mn2": "8 Al (4 at 2.63 and 4 at 2.66 Å) and 6 Mn (1 at 2.93, 1 at 2.97 and 4 at 3.09 Å)", "Al1": "8 Mn at 2.63 Å and 6 Al (2 at 2.98 and 4 at 3.09 Å)", "Al2": "8 Mn (4 at 2.63 and 4 at 2.66 Å), 1 Ti at 2.95 Å and 5 Al (1 at 2.98 and 4 at 3.09 Å)"}, "lowest_mixture_of_other_formulas": [{"formula": "Ti3Mn8Al5", "space_group": "I4/mmm", "share_of_atoms": 0.667, "formation_energy_eV_per_atom": -0.321, "structure_is_from": "our own calculations"}, {"formula": "MnAl", "space_group": "P4/mmm", "share_of_atoms": 0.333, "formation_energy_eV_per_atom": -0.324, "structure_is_from": "the Materials Project"}], "energy_above_that_mixture_meV_per_atom": 52}, "structure": {"cell": {"a": 3.095, "c": 11.857}, "sites": [["Ti", "1a", 0, 0, 0], ["Mn", "2h", 0.5, 0.5, 0.1257], ["Mn", "2h", 0.5, 0.5, 0.3765], ["Al", "1b", 0, 0, 0.5], ["Al", "2g", 0, 0, 0.249]], "relaxed_in": "r²SCAN", "before_relaxation": {"source": "a calculated one from the Alexandria database", "space_group": "P4/mmm", "cell": {"a": 2.995, "c": 11.58}, "sites": [["Ti", "1a", 0, 0, 0], ["Mn", "2h", 0.5, 0.5, 0.1251], ["Mn", "2h", 0.5, 0.5, 0.3752], ["Al", "1b", 0, 0, 0.5], ["Al", "2g", 0, 0, 0.2488]]}}, "run_times": {"relaxation_and_ground_state": ["The learned potential PET-OMat, first guess at the structure, which DFT may not use (8 atoms): 8 s on 4 vCPUs (AMD EPYC).", "r²SCAN single point, 4 runs (spin-polarised): from 19 s (16 atoms, 200 k-points, light settings) to 32 s (8 atoms, 392 k-points, light settings) on 4 vCPUs (AMD EPYC), summing to 93 s.", "r²SCAN relaxation, 6 runs (spin-polarised): from 8 s (8 atoms, 324 k-points, 2 steps) to 26 s (16 atoms, 162 k-points, 10 steps) on 16 vCPUs (AMD EPYC), summing to 94 s.", "r²SCAN single point, 18 runs (spin-polarised): from 10 s (8 atoms, 392 k-points, light settings) to 39 s (16 atoms, 200 k-points, light settings) on 4 vCPUs (AMD EPYC), summing to 6.4 min.", "r²SCAN single point, 9 runs (16 atoms, spin-polarised): from 9 s to 15 s (both of those: 200 k-points, light settings) on 16 vCPUs, summing to 1.8 min.", "r²SCAN single point with band energies (8 atoms, 726 k-points, bands at 196 k-points, spin-polarised): 17 s on 16 vCPUs (AMD EPYC).", "Together these used 91 vCPU-minutes."]}}